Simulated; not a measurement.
{"formula": "Mn2FeIr9", "space_group": "P4/mmm", "property": "magnetic ground state among collinear orders", "method": {"name": "r²SCAN", "program": "dft", "known_error": "On metals of V to Ni other than oxides and halides in our tests, it told rightly whether a magnet has a net moment or is an antiferromagnet in 82 of 96, made strong magnets' net moments 14% too large on average, and gave moments to 13 of 22 that have no magnetic order. Its competing phases and elements may have used any of our builds. Put on one zero, their energies agreed within 0.13 meV per atom in nine of ten, but about one magnetic run in fifty ended in another state."}, "notes": ["The moments are spins alone, and a site's is that within a sphere whose radius is about 0.4 of its atom's shortest bond.", "A label such as Ir1 counts that element's sites, in the structure's order.", "The values with spin–orbit coupling rest on a further run, with no atom moved and the spins started along c. All the others leave it out.", "r²SCAN puts the magnetic metals Cr, Fe and Co too low in energy beside many of their compounds, so one that has been made can seem unstable, most of all where that element is among its competing phases.", "Plain r²SCAN's moments in the antiferromagnetic metals that we tested were about right where the measured ones are large, but 1 to 2 μB too high where those are about 2 μB or less. Plain r²SCAN also gives moments, small or large, to many metals that have no magnetic order."], "caution": "Some of these results are doubtful; see the notes after them.", "structure": {"cell": {"a": 3.814, "c": 11.454}, "sites": [["Mn", "2g", 0, 0, 0.3322], ["Fe", "1a", 0, 0, 0], ["Ir", "1c", 0.5, 0.5, 0], ["Ir", "2e", 0, 0.5, 0.5], ["Ir", "2h", 0.5, 0.5, 0.3332], ["Ir", "4i", 0, 0.5, 0.1654]], "relaxed_in": "r²SCAN", "starting_structure": "a calculated one from the Alexandria database"}, "values": {"magnetic_order": "antiferromagnetic", "kind_of_order_is_decided_in_this_method": true, "net_moment_μB_per_formula_unit": 0.0, "site_moments_μB": {"Mn": [3.43, -3.43], "Fe": [3.21, -3.21], "Ir1": [0.23, -0.23], "Ir3": [0.08, -0.08], "Ir4": [0.23, -0.23]}, "with_spin_orbit": {"sizes_of_spin_moments_μB": {"Mn": 3.43, "Fe": 3.18, "Ir": {"from": 0.0, "to": 0.21}}}, "without_it_on_the_same_k_points": {"sizes_of_spin_moments_μB": {"Mn": 3.44, "Fe": 3.21, "Ir": {"from": 0.0, "to": 0.24}}}, "list_of_orders": [{"order": "the ground state's order (spins opposed in all of the Mn–Mn pairs at 3.78 Å, none at 3.82 Å and all of the Fe–Mn pairs at 3.83 Å)", "energy_meV_per_magnetic_atom": -100}, {"order": "spins opposed in none of the Mn–Mn pairs at 3.78 Å, half at 3.82 Å and none of the Fe–Mn pairs at 3.83 Å", "energy_meV_per_magnetic_atom": -76}, {"order": "Fe opposed to Mn (spins opposed in none of the Mn–Mn pairs at 3.78 Å, none at 3.82 Å and all of the Fe–Mn pairs at 3.83 Å)", "energy_meV_per_magnetic_atom": -69}, {"order": "parallel spins", "energy_meV_per_magnetic_atom": 0}]}, "ground_state": {"method": "r²SCAN", "program": "dft", "energy_above_hull_meV_per_atom": 23}, "notes_on_the_results": {"notes": ["By their coarse meshes of k-points, the list's energies can be several meV off.", "Spins are opposed in all of the Fe–Mn pairs at 3.81 Å and in none of the Fe–Fe pairs at 3.81 Å. The spins form alternating (001) layers, 3.8 Å apart.", "This is the lowest state found from 13 collinear starts. The list's distances and energies, per Mn or Fe atom, are from rougher runs with fewer k-points, on the structure relaxed from parallel spins. With the two compared states relaxed and with the full k-points, this state lies 96 meV per Mn or Fe atom below parallel spins. The list leaves out further states, from −48 up."]}}